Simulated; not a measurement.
{"formula": "FeV(PO4)2F2", "space_group": "P-1", "property": "electronic permittivity and Born charges", "method": {"name": "HSE06 perturbation theory, with the ions held, on the structure from r²SCAN+U (U = 2.5 eV on Fe and 1 eV on V), in its magnetic order", "program": "dft", "known_error": "In our tests of HSE06 on 15 magnetic insulators, beside four in which it gave no value or didn't finish, the electronic permittivity was typically 6% from the measured one, and no crystal's mean error was much over 10%, except in two compounds of Eu, whose values were 20 and 51% too high."}, "notes": ["The indices and the reflectance, at normal incidence, hold well below the gap and above the vibrations, and the polarisability is by Clausius and Mossotti's relation. A single permittivity is a mean over directions, and the single index and the reflectance follow from the mean electronic permittivity. The principal indices are listed lowest first, and the birefringence is their spread.", "Tensors have x along a and y in the plane of a and b, and a Born tensor is that of the atom at its site's listed position, with a row for each direction of the field. An element's sites are numbered in the structure's order.", "The structure's stability wasn't tested in HSE06.", "The remaining notes are on the crystal's structure and ground state.", "In our tests on oxides, the gap in r²SCAN with a U missed measured ones by 0.5 eV on average, and was about as often too wide as too narrow.", "r²SCAN+U can choose the wrong magnetic order, or give one to a crystal that really has none."], "caution": "Some of these results are doubtful; see the notes after them.", "structure": {"cell": {"a": 5.028, "b": 5.189, "c": 7.253, "alpha": 109.95, "beta": 107.28, "gamma": 93.64}, "sites": [["Fe", "1a", 0, 0, 0], ["V", "1h", 0.5, 0.5, 0.5], ["P", "2i", 0.0827, 0.3745, 0.746], ["O", "2i", 0.1458, 0.1431, 0.824], ["O", "2i", 0.1624, 0.664, 0.9136], ["O", "2i", 0.2389, 0.6834, 0.3847], ["O", "2i", 0.2453, 0.3637, 0.5914], ["F", "2i", 0.3639, 0.1929, 0.2497]], "relaxed_in": "r²SCAN+U (U = 2.5 eV on Fe and 1 eV on V)", "starting_structure": "a calculated one from the Materials Project"}, "values": {"electronic_permittivity": 4.06, "refractive_index": 2.02, "principal_refractive_indices": [1.805, 2.011, 2.208], "birefringence": 0.403, "reflectance_below_the_gap": 0.113, "electronic_polarisability_Å3_per_formula_unit": 20.1, "electronic_permittivity_tensor": [[4.75, 0.15, -0.26], [0.15, 3.63, -0.45], [-0.26, -0.45, 3.79]], "born_charges_e": [{"site": "Fe", "mean": 4.24, "tensor": [[3.08, -0.22, -0.05], [0.8, 4.8, -0.47], [-0.85, 0.68, 4.85]]}, {"site": "V", "mean": 6.64, "tensor": [[9.03, 0.28, 0.56], [0.44, 5.22, 0.05], [-0.45, -1.69, 5.66]]}, {"site": "P", "mean": 5.2, "tensor": [[6.38, 0.64, -1.15], [-0.4, 4.62, -1.0], [0.23, -0.8, 4.6]]}, {"site": "O1", "mean": -2.19, "tensor": [[-1.52, -0.51, 0.43], [-0.36, -3.14, 1.16], [0.33, 1.2, -1.91]]}, {"site": "O2", "mean": -2.02, "tensor": [[-1.71, 0.53, 0.46], [0.48, -2.23, -0.46], [0.44, -1.05, -2.12]]}, {"site": "O3", "mean": -2.39, "tensor": [[-3.66, 1.41, -1.41], [0.98, -1.77, 0.69], [-1.34, 1.01, -1.74]]}, {"site": "O4", "mean": -2.66, "tensor": [[-4.72, -1.91, 1.92], [-1.09, -1.54, 0.65], [1.46, 0.92, -1.71]]}, {"site": "F", "mean": -1.38, "tensor": [[-0.82, -0.19, -0.52], [-0.24, -0.95, -0.82], [-0.47, -0.78, -2.38]]}]}, "ground_state": {"method": "r²SCAN+U", "program": "dft", "energy_above_hull_meV_per_atom": 46, "magnetic_order": "antiferromagnetic"}, "notes_on_the_results": {"notes": ["Where the gap without exact exchange is narrow or closed, as it is here, HSE06's electronic permittivity can be far off.", "The remaining notes are on the crystal's structure and ground state.", "Started from a learned potential's guess instead, DFT relaxes the crystal into another form, with space group P-1 and 11.62 Å³ per atom, which is 5 meV per atom lower."]}, "run_times": {"this_property": ["HSE06 single point (28 atoms, 3×3×3 k-mesh, spin-polarised): 73 s on 16 vCPUs (Intel Xeon).", "HSE06 DFPT permittivity and Born charges with their ground state (28 atoms, 3×3×3 k-mesh, further k-points of its own for the field's response, spin-polarised): 37 min on 32 vCPUs (Intel Xeon).", "Together these used 20 vCPU-hours."]}}